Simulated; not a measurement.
{"formula": "Ag2CuFeF7", "space_group": "C2/c", "property": "surface energy and band edges", "of": {"face": "(1 1 -1)", "terminations": ["F, with F at 0.16 Å and F at 0.39 Å beneath it as cut", "2 F, with F at 0.20 Å beneath it as cut"]}, "method": {"name": "r²SCAN+U (U = 2.5 eV on Fe) on a slab, with HSE06 for the band edges that are marked so", "program": "dft", "known_error": "Magnets with a gap are untested, and on ten faces of other crystals ionisation energies were on average 0.8 eV too low in r²SCAN and 0.4 eV off in HSE06, and up to 1.7 and 1.1 too low. No slab in those tests had a U."}, "notes": ["The slab was started in the crystal's magnetic order, and no other was tried at the face.", "The band edges are the crystal's own, and leave out the face's states in the gap, which either side may hold.", "The moments are sizes, for each element's outermost atoms, however deep those lie. Each is within a sphere whose radius is about 0.4 of its atom's shortest bond, so a change in that bond at the face changes the value by that alone.", "The cut breaks 14.5 Ag–F (2.31 to 2.66 Å), 3.6 Cu–F (1.96 to 2.25 Å) and 1.8 Fe–F (1.96 Å) bonds per nm², for the two new faces together.", "The slab's two sides differ, so its energy and stress are their means, and any pair of numbers is in the order of the terminations.", "With a U, the d or f electrons at a face may have several states, and no other was sought.", "The slab is bare and stoichiometric. A learned potential (PET-OMat) chose its cut and starting positions, from which r²SCAN+U relaxed it, with its middle held. A reconstruction may have been missed.", "The remaining notes are on the crystal's structure and ground state.", "r²SCAN+U can choose the wrong magnetic order, or give one to a crystal that really has none."], "caution": "Some of these results are doubtful; see the notes after them.", "values": {"mean_surface_energy_J_per_m2": 0.6, "ionisation_energy_eV": [7.28, 6.65], "electron_affinity_eV": [5.92, 5.29], "ionisation_energy_hse06_eV": [8.39, 7.67], "electron_affinity_hse06_eV": [5.29, 4.58], "filled_surface_states_above_valence_top_eV": 0.26, "empty_surface_states_below_conduction_bottom_eV": 0.17, "mean_tensile_surface_stress_averaged_over_directions_N_per_m": 1.0, "outer_atoms_move_out_from_slab_middle_A": [{"F": -0.16}, {"F": {"least": -0.18, "greatest": -0.07}}], "moment_within_spheres_of_topmost_atoms_μB": [{"Fe": 3.94, "Cu": 0.72}, {"Fe": 4.02, "Cu": 0.75}], "their_moment_within_spheres_in_the_crystal_μB": [{"Fe": 4.03, "Cu": 0.75}, {"Fe": 4.03, "Cu": 0.75}]}, "structure": {"cell": {"a": 12.566, "b": 7.474, "c": 7.552, "beta": 124.05}, "sites": [["Ag", "4a", 0, 0, 0], ["Ag", "4c", 0.25, 0.25, 0], ["Cu", "4d", 0.25, 0.25, 0.5], ["Fe", "4b", 0, 0.5, 0], ["F", "4e", 0, 0.5697, 0.25], ["F", "8f", 0.1156, 0.3073, 0.149], ["F", "8f", 0.1419, 0.3364, 0.5943], ["F", "8f", 0.1577, 0.0316, 0.4231]], "relaxed_in": "r²SCAN+U (U = 2.5 eV on Fe)", "starting_structure": "a guess, made by putting other elements into another crystal's structure, and relaxing or resizing it with learned potentials", "slab": {"atoms": 66, "thickness_A": 15.9, "surface_cell": {"a": 7.31, "b": 7.57, "gamma": 91.1}}}, "ground_state": {"method": "r²SCAN+U", "program": "dft", "energy_above_hull_meV_per_atom": 7, "magnetic_order": "antiferromagnetic"}, "notes_on_the_results": {"notes": ["Those differ slightly, which adds to the error of any difference between the runs, and can by itself fail a check.", "Relaxing moves F atoms by up to 1.2 Å, so the values are of a face that has rearranged, and may no longer end as it was cut.", "Another cut of this face gives 0.56 J/m², as the mean of its two sides.", "The remaining notes are on the crystal's structure and ground state.", "The crystal's relaxation began in space group Imma with 22 atoms in the primitive cell, and didn't keep that symmetry.", "The crystal has moments on Cu, which has no U, and in our tests on such compounds the gap in r²SCAN+U was typically a third of HSE06's."]}, "run_times": {"this_property": ["The learned potential PET-OMat, first guess at the structure, which DFT may not use (22 atoms): 13 s on 4 vCPUs (AMD EPYC).", "The learned potential PET-OMat, screening and relaxations of candidate slabs, 4 runs (at most 96 atoms): from 2.6 min (1 face) to 10 min (12 faces) on 16 vCPUs, summing to 19 min.", "r²SCAN+U single point, 34 runs (spin-polarised): from 8 s (22 atoms, 36 k-points) to 21 min (66 atoms, 64 k-points, cell with vacuum) on 16 vCPUs, summing to 2.6 h.", "r²SCAN+U relaxation in a fixed cell, 8 runs (spin-polarised, cell with vacuum): from 66 s (44 atoms, 9 k-points, 8 steps) to 22 min (132 atoms, 8 k-points, 9 steps) on 16 vCPUs, summing to 54 min.", "r²SCAN+U single point with band energies, 5 runs (spin-polarised): from 16 s (22 atoms, 3×3×3 k-mesh, bands at 1 k-point) to 40 min (132 atoms, 12 k-points, bands at 17 k-points, cell with vacuum) on 16 vCPUs (Intel Xeon), summing to 87 min.", "HSE06 single point with band energies (22 atoms, 3×3×3 k-mesh, bands at 6 k-points, spin-polarised): 2.3 min on 16 vCPUs (Intel Xeon).", "HSE06 single point, 3 runs (spin-polarised, cell with vacuum): from 12 min (44 atoms, 9 k-points) to 32 min (88 atoms, 6 k-points) on 16 vCPUs, summing to 59 min.", "HSE06 single point (44 atoms, 4 k-points, spin-polarised, cell with vacuum): 30 min on 16 vCPUs (AMD EPYC).", "Together these used 108 vCPU-hours.", "These runs were for 7 cuts of its faces together."]}}